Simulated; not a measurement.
{"formula": "PdCu3", "space_group": "I4/mmm", "property": "orbital make-up of the electronic states", "method": {"name": "r²SCAN, with Löwdin's projections of the states", "program": "our DFT code", "known_error": "In our tests on 61 crystals, our DFT code and VASP agreed within 0.05 eV on a centre and 1 point on a share nine times in ten, but another choice of orbitals often changes a share by 10 to 60% of itself, and typically moves a centre by 0.1 eV, or by 0.3 for an early metal's d and 0.7 for a metal's p."}, "notes": ["Our DFT code projects the states on free atoms' orbitals, made orthogonal by Löwdin's method, and our own script averages over energy, so counts and shares are approximate.", "A shell's centre is the mean energy of the middle 80% of its filled states, over all its element's atoms, and its marks are the means around their 10% and 90% points. Its count includes its share of the bonds, so a formally empty shell has one too.", "Energies are from the Fermi level, and states are counted down to −12 eV. A shell may have gaps between its marks, so its centre is a mean and needn't be a level. Weight in a distant band can pull a mark far out, and the centre too.", "Densities of states are of both spins, and are converged to about 5%, except beside narrow peaks and in dips. Those at the Fermi level are averaged over about 0.1 eV, so beside a steep edge they take in its tail."], "caution": "Some of these results are doubtful; see the notes after them.", "structure": {"cell": {"a": 3.711, "c": 7.198}, "sites": [["Pd", "2a", 0, 0, 0], ["Cu", "2b", 0, 0, 0.5], ["Cu", "4d", 0, 0.5, 0.25]], "relaxed_in": "r²SCAN", "starting_structure": "a calculated one from the Alexandria database"}, "values": {"filled_shells": {"Pd 4d": {"electrons_per_atom": 9.5, "centre_eV": -3.06, "lower_mark_eV": -5.0, "upper_mark_eV": -1.0}, "Cu 3d": {"electrons_per_atom": 9.8, "centre_eV": -2.6, "lower_mark_eV": -4.3, "upper_mark_eV": -1.3}}, "states_at_the_fermi_level_per_eV_per_atom": 0.31, "mean_states_per_eV_per_atom_in_ranges_from_the_fermi_level": {"−1.5 to 0 eV": 1.19, "−0.3 to 0 eV": 0.34, "0 to 0.3 eV": 0.28, "0 to 1.5 eV": 0.26}, "shares_at_the_fermi_level_percent": {"Cu 3d": 29, "Pd 4d": 17, "the rest": 54}, "states_at_the_fermi_level_per_eV_per_atom_of_its_element": {"Pd 4d": 0.21, "Cu 3d": 0.12}}, "ground_state": {"method": "r²SCAN", "program": "our DFT code", "energy_above_hull_meV_per_atom": 12, "magnetic_order": "none"}, "notes_on_the_results": {"notes": ["Within 1.5 eV of the Fermi level the density of states, per eV and atom and averaged over about 0.1 eV, is highest (2.67) at the lower end of that range. Within 1.5 eV of the Fermi level it is lowest (0.24) at +0.85 eV.", "The rest of the states lies in shells that aren't named, such as most elements' outer s, or in no orbital, as between the atoms. At the Fermi level it is so large that the named shells are a poor description. Most metals' empty p shells aren't projected on, so their neighbours' counts and shares take in part of that weight.", "The remaining notes are on the crystal's structure and ground state.", "The crystal lies 12 meV per atom above another structure of this formula, one from the Materials Project in space group P4/mmm."]}, "run_times": {"this_property": ["Our DFT code, r²SCAN single point with density of states (4 atoms, 11×11×11 k-mesh, 20×20×20 k-mesh for the density of states): 35 s on 4 vCPUs (Intel Xeon)."]}}